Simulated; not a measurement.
{"formula": "UAl2Si", "space_group": "P4/mmm", "property": "relaxed structure and formation energy", "method": {"name": "r²SCAN", "program": "dft", "known_error": "On compounds of Pa to Cm in our tests, with or without rVV10, it missed over 50 measured formation enthalpies by 0.07 to 0.08 eV per atom and 147 volumes by 2.2% on average. Its competing phases and elements may have used any of our builds. Put on one zero, their energies agreed within 0.13 meV per atom in nine of ten, but about one magnetic run in fifty ended in another state."}, "notes": ["A learned potential took the relaxation's first steps, and DFT finished it. No distortion of lower symmetry was looked for, except any that an order of spins or orbitals brings, so the crystal may be unstable against one.", "The values with spin–orbit coupling rest on a further run, with no atom moved and the spins started along c. All the others leave it out. With Pa to Cm we haven't tested the coupling's effect on the formation energy against measurement, and it can differ much between functionals and between programs.", "The hull is built from a list of measured and predicted phases of these elements, in the same method. Most of those were relaxed by a learned potential and then loosely by DFT, which in a few left the potential's cell as it was.", "In our tests the cohesive energies of Th to Cm missed by up to 1 eV per atom.", "The states at the Fermi level are averaged over about 0.1 eV.", "The formation energy is relative to α-U, fcc Al and diamond Si.", "Our list of phases has no other structure of this formula, so none was compared.", "A partly filled 5f shell has several states in r²SCAN, and a calculation can end in one that is up to 0.1 eV per atom above the lowest, with another gap and another ranking of the magnetic orders. In our tests, r²SCAN's volumes for metals with moments on uranium ran from 4% too small to 7% too large.", "The moments on uranium are the spins alone, without the orbital moment, which opposes the spin and is usually as large or larger. The real moments on uranium, and their order, may be quite different, and in many such metals they vanish.", "Uranium has no stable isotope, so this crystal is radioactive.", "DFT can miss strong correlation in the 5f bands of uranium, so the real states at the Fermi level may be quite different.", "r²SCAN can give a metal moments that are too large, or that the real one lacks, and can choose the wrong order."], "structure": {"cell": {"a": 4.121, "c": 4.304}, "sites": [["U", "1a", 0, 0, 0], ["Al", "2e", 0, 0.5, 0.5], ["Si", "1c", 0.5, 0.5, 0]], "relaxed_in": "r²SCAN", "before_relaxation": {"source": "a calculated one from the Alexandria database", "space_group": "P4/mmm", "cell": {"a": 4.079, "c": 4.332}, "sites": [["U", "1a", 0, 0, 0], ["Al", "2e", 0, 0.5, 0.5], ["Si", "1c", 0.5, 0.5, 0]]}}, "values": {"formation_energy_eV_per_atom": -0.315, "energy_above_hull_meV_per_atom": 0, "cohesive_energy_eV_per_atom": 4.64, "band_gap_eV": 0.0, "states_at_fermi_level_per_eV_per_atom": 0.53, "unenhanced_sommerfeld_coefficient_mJ_per_K2_per_mol_of_atoms": 1.25, "density_g_per_cm3": 7.27, "volume_Å3_per_atom": 18.28, "magnetic_order": "antiferromagnetic", "kind_of_order_is_decided_in_this_method": true, "net_moment_μB_per_formula_unit": 0.0, "formation_energy_with_spin_orbit_eV_per_atom": -0.331, "band_gap_with_spin_orbit_eV": 0.0, "states_at_fermi_level_with_spin_orbit_per_eV_per_atom": 0.51, "dimensions_of_bonding": 3, "is_polar": false, "nearest_neighbours_Å": {"Al–Al": 2.91, "U–Si": 2.91}, "neighbours": {"U": "4 Si at 2.91 Å and 8 Al at 2.98 Å [cuboctahedron]", "Al": "4 Al at 2.91 Å, 4 U at 2.98 Å and 4 Si at 2.98 Å [cuboctahedron]", "Si": "4 U at 2.91 Å and 8 Al at 2.98 Å [cuboctahedron]"}, "lowest_mixture_of_other_formulas": [{"formula": "U4Al7Si5", "space_group": "I4/mmm", "share_of_atoms": 0.8, "formation_energy_eV_per_atom": -0.315}, {"formula": "UAl3", "space_group": "Pm-3m", "share_of_atoms": 0.2, "formation_energy_eV_per_atom": -0.284, "structure_is_from": "the Materials Project"}], "energy_above_that_mixture_meV_per_atom": -6}, "notes_on_the_results": {"notes": ["The relaxed crystal is itself among the listed phases, one from Alexandria."]}, "run_times": {"relaxation_and_ground_state": ["The learned potential PET-OMat, first guess at the structure, which DFT may not use (4 atoms): 12 s on 4 vCPUs (AMD EPYC).", "r²SCAN single point, 10 runs: from 3 s (4 atoms, 400 k-points, light settings) to 9 s (8 atoms, 600 k-points, spin-polarised) on 4 vCPUs (AMD EPYC), summing to 60 s.", "r²SCAN relaxation (4 atoms, 588 k-points, spin-polarised, 5 steps): 23 s on 4 vCPUs (AMD EPYC).", "r²SCAN relaxation, 3 runs (spin-polarised): from 13 s (8 atoms, 294 k-points, 5 steps) to 28 s (4 atoms, 2,816 k-points, 4 steps) on 16 vCPUs (AMD EPYC), summing to 58 s.", "r²SCAN single point with band energies (8 atoms, 600 k-points, bands at 145 k-points, spin-polarised): 6 s on 16 vCPUs (AMD EPYC).", "r²SCAN single point with density of states (8 atoms, 5×5×5 k-mesh, 10×10×10 k-mesh for the density of states, spin-polarised): 4 s on 16 vCPUs (AMD EPYC).", "r²SCAN+SOC single point with density of states (8 atoms, 5×5×5 k-mesh, 10×10×10 k-mesh for the density of states): 20 s on 16 vCPUs (Intel Xeon).", "Together these used 30 vCPU-minutes."]}}